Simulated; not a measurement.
{"formula": "SbAsSe3", "space_group": "Pnma", "property": "point defect", "of": {"defect": "N on Se's site", "site": ["Se", "4c", 0.2991, 0.25, 0.7099]}, "method": {"name": "HSE06 supercell at one k-point, with the atoms held where r²SCAN+rVV10 left them after a search in PBEsol, and corrected for its size", "program": "VASP 6.6.1, with our DFT code for the band gap and the permittivities, and pydefect 0.10.1 for the correction"}, "notes": ["Only the nearest neighbours are listed, so longer bonds may be left out.", "The remaining notes are on the crystal's structure and ground state.", "Without spin–orbit coupling, a narrow gap in r²SCAN+rVV10 of a compound of Sb, Te, Hg or Tl can be too wide as well as too narrow."], "caution": "Some of these results are doubtful; see the notes after them.", "values": {"host_band_gap_eV": 0.93, "stable_charges": [1, -1], "further_charges_may_be_stable": true, "transition_levels": [{"charges": "+1/-1", "above_valence_band_eV": 0.13, "below_conduction_band_eV": 0.81}]}, "structure": {"cell": {"a": 9.62, "b": 3.872, "c": 13.866}, "sites": [["Sb", "4c", 0.0293, 0.25, 0.1361], ["As", "4c", 0.1468, 0.25, 0.555], ["Se", "4c", 0.1656, 0.25, 0.9725], ["Se", "4c", 0.2991, 0.25, 0.7099], ["Se", "4c", 0.5023, 0.25, 0.1199]], "relaxed_in": "r²SCAN+rVV10", "starting_structure": "a calculated one from the Alexandria database"}, "ground_state": {"method": "r²SCAN+rVV10", "program": "our DFT code", "energy_above_hull_meV_per_atom": 14, "magnetic_order": "none"}, "notes_on_the_results": {"notes": ["Charges from +1 to −1 were calculated, in a supercell of 60 atoms whose images lie 9.6 Å apart. There, at one mean-value k-point, away from Γ, VASP relaxed twelve defect structures with PBEsol, and then, with r²SCAN+rVV10, the best at each charge that the defect held. A relaxation stops, often at its first step in the second functional, once it is predicted to gain under 4 meV more in the first or 8 meV in the second, and that gain is counted. One that runs out of steps may have up to 50 meV left. The size correction (after Kumagai and Oba) uses a static permittivity of 23 to 132 by axis. Of three sites it is on the one that is lowest at a charge of −1, by 0.32 and 0.47 eV in PBEsol. Its other charges were started only there, and on another site its levels may differ.", "VASP then ran HSE06 on three of the defect's structures and on the perfect cell, with the atoms held. Those are the states that were stable in r²SCAN or might become so, and the hybrid hasn't tested any other charge. The valence-band top is the perfect cell's highest level, moved by r²SCAN's step from its k-point to the true top, and the gap of 0.9 eV is HSE06's by our DFT code. These values leave out spin–orbit coupling, which narrows the ground state's gap by 0.03 eV.", "As the Fermi level rises through the gap, the defect's charge goes from +1 to −1. (+1/−1) lies 0.13 eV above the valence-band top and 0.81 eV below the conduction-band bottom. It takes more than one electron at once (negative U), and there the charge 0 lies 0.12 eV higher by a hydrogen-like estimate.", "Counting from the valence-band top, the study from r²SCAN+rVV10's energies, in the same gap, has (0/−1) shallow, under 0.01 eV from the valence-band top by a hydrogen-like model.", "At a charge of −1, it has 1 As at 1.91 Å and 2 Sb at 2.13 Å, where Se had 1 As at 2.60 Å and 2 Sb at 2.74 Å, and lies 0.7 Å off the site. At a charge of +1, it has 1 Se at 1.89 Å and 2 Sb at 2.13 Å, where Se had 1 As at 2.60 Å and 2 Sb at 2.74 Å (of which 1 As is now 3.14 Å away), and lies 1.0 Å off the site, and one Se atom has moved 1.7 Å towards the defect's site.", "In HSE06 some of the charge is in a band at a charge of 0, so that state is left out.", "A charge of 0 came out stable in r²SCAN, and here its energy is only an estimate, so the level that skips it may be false."], "on_the_method": {"known_error": "Only two deep acceptors' levels were checked, which were 0.06 and 0.13 eV deeper than measured."}}, "run_times": {"this_property": ["Our DFT code, r²SCAN single point, 2 runs (20 atoms): 14 s (20 k-points) and 42 s (72 k-points) on 4 vCPUs.", "Our DFT code, r²SCAN single point with band energies (20 atoms, 48 k-points, bands at 75 k-points): 3 s on one H100 GPU.", "Our DFT code, r²SCAN single point with band energies, 4 runs (20 atoms, 48 k-points): from 17 s (bands at 17 k-points) to 67 s (bands at 24 k-points) on 4 vCPUs, summing to 2.1 min.", "Our DFT code, HSE06 single point with band energies (20 atoms, 32 k-points, bands at 9 k-points): 10 min on 32 vCPUs (Intel Xeon).", "Our DFT code, r²SCAN single point with band energies (20 atoms, 48 k-points, bands at 4 k-points): 35 s on 4 vCPUs (Intel Xeon 6975P-C).", "Our DFT code, r²SCAN DFPT Γ-point phonons, permittivity and Born charges with their ground state (20 atoms, 72 k-points, further k-points of its own for the field's response): 14 s on one H100 GPU.", "pydefect, finite-size charge corrections, 13 runs: 2 to 4 s each on 4 vCPUs (AMD EPYC), summing to 38 s.", "Its runs, timed or not, include those on the perfect crystal, and the semilocal search for the defect's structures."]}}